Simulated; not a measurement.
{"formula": "La2W3O12", "space_group": "C2/c", "property": "barrier to an ion's migration", "of": {"ion": "La", "charge": 3, "mechanism": "vacancy", "path": "the easiest"}, "method": {"name": "r²SCAN in a supercell, on paths from nudged elastic bands in the learned potential PET-MAD", "program": "The DFT code, with UPET 0.3.1 and ASE 3.30 for the paths", "known_error": ""}, "notes": ["The barrier is the least energy, above the lowest form of one isolated vacancy, at which the hops that were found join into an endless path. The energy to make the vacancy, its binding to other defects, and zero-point motion are left out.", "The supercell has 68 atoms and repeats every 7.9 Å, with the crystal's lattice held. The vacancy is made by removing La³⁺, against a uniform background charge, so no polaron goes with it. A real vacancy may take a lower charge than that.", "The potential's own figures come from structures that the learned potential PET-MAD relaxed and DFT didn't. The potential was trained on r²SCAN, and has no notion of charge.", "The search follows a limited number of forms and hops, and can miss a lower path.", "Fixed settings of the search for hops, unless a run says otherwise: BFGS relaxes the defect's forms to 0.015 eV/Å or for 150 steps, whichever comes first. Each hop is first relaxed halfway along, in up to 5 of the roomiest ways past the atoms in between. Only hops that may bear on a barrier, and a few more, get a band, by one of those ways. Another way gets one only if its middle lies below that band's top, so a lower way can be missed. A band starts with 5 to 9 images between its ends, and has springs of 1 eV/Å² and the improved tangent. FIRE moves it to 0.3 eV/Å or for 25 steps, and then, with its top image climbing and looser limits for the others, to 0.04 eV/Å or for 80 steps. A band that passes a resting place is split there. A top image that hasn't settled is then moved on its own, by BFGS. A hop is given up if its ends relax to other places, if over 0.12 eV/Å is left on its top image, or if an atom jumps over 2.2 Å between images. In a larger cell BFGS relaxes each form and saddle to 0.01 eV/Å or for 110 steps, with a saddle kept from moving along its unstable mode, or along its band if none is found. It counts as lost there if its fastest atom's distance to one of its 4 nearest neighbours changes by over 0.3 Å. Any band still running 120 minutes into the search is stopped, and so is any relaxation at 180 minutes.", "Fixed settings of the denser bands in PET-MAD: up to 12 hops that still have no saddle, and may decide the easiest path or the barrier that was asked for, get such bands from two starts, and keep the lower. Those have 7 to 35 images between their ends, whatever number the run has set, and springs of 5 eV/Å². FIRE moves them whole for up to 250 steps, and only then do their top images climb, by BFGS. They are given up 220 minutes into the search, and in this potential the search's other two limits on time are 180 minutes longer than usual.", "Fixed settings of DFT's correction of a hop: it takes up to 10 quasi-Newton steps, which start from the potential's force constants and move no atom over 0.2 Å. They end once the next is predicted to change the energy by under 0.02 eV, or 0.06 after the last that is allowed, and that change is added. A saddle whose first forces reach 0.15 eV/Å (rms) is also tested by a step off it, if any step is left.", "The values leave out spin–orbit coupling.", "The remaining notes are on the crystal's structure and ground state.", "In a wide-gap oxide of Ti, V, Nb, Ta, Mo or W, the gap in r²SCAN is typically 0 to 15% below the measured edge of absorption, by our tests."], "caution": "Some of these results are doubtful; see the notes after them.", "structure": {"cell": {"a": 7.902, "b": 11.846, "c": 11.717, "beta": 109.42}, "sites": [["La", "8f", 0.1816, 0.1264, 0.096], ["W", "4e", 0, 0.8819, 0.25], ["W", "8f", 0.1543, 0.3537, 0.5464], ["O", "8f", 0.0123, 0.0404, 0.8853], ["O", "8f", 0.0685, 0.3001, 0.9617], ["O", "8f", 0.1179, 0.2126, 0.4266], ["O", "8f", 0.1373, 0.4613, 0.4413], ["O", "8f", 0.1909, 0.2043, 0.7803], ["O", "8f", 0.219, 0.4223, 0.69]], "relaxed_in": "r²SCAN", "starting_structure": "a calculated one from the Materials Project"}, "values": {"barrier_eV": 1.59, "path_crosses_the_crystal": "along a", "hops_calculated_in_DFT": [{"between": "two La sites", "length_Å": 5.13, "direction": "along [201]", "saddle_above_the_lowest_form_eV": 1.38}, {"between": "two La sites", "length_Å": 5.31, "direction": "in the ac plane", "saddle_above_the_lowest_form_eV": 1.59}], "neighbours_of_the_moving_ion": {"at_the_limiting_saddle": "5 O at 2.31 to 2.50 Å, 1 more O at 2.71 Å and 3 W at 3.21 to 3.58 Å", "nearest_other_atom_there": "O at 3.38 Å", "nearest_O_there_had_they_not_moved": "1.88 to 2.88 Å", "nearest_O_when_it_is_on_its_lattice_site": "8 at 2.43 to 2.59 Å"}, "by_the_learned_potential_alone": {"barrier_without_size_correction_eV": 1.69, "energies_along_the_limiting_hop_without_size_correction_eV": [0.01, 0.15, 0.95, 1.69, 1.46, 1.42, 1.55, 1.69, 0.91, 0.14, 0.0], "limiting_hop_bows_by_Å": 0.4}}, "ground_state": {"method": "r²SCAN", "program": "dft", "energy_above_hull_meV_per_atom": 0, "magnetic_order": "none"}, "notes_on_the_results": {"notes": ["The search tries no hop longer than 5.4 Å, and the 1.59 eV hop is nearly that long, so it may have missed a lower path.", "The barrier isn't corrected for the strain between the defect and its periodic copies, which is often worth 0.1 eV. The potential's correction, from a cell of 272 atoms (16.2 Å), wasn't applied, since not every form and saddle could be followed into that cell. By a sum over point charges, the charge's interaction with its copies makes the barrier too high by about 2.8 eV divided by the static permittivity, which wasn't calculated.", "In the potential, and before any correction for the cell's size, the limiting hop has a resting place on the way, 0.28 eV below the saddle.", "On the potential's vacancy and saddle, r²SCAN found forces of 0.21 eV/Å (rms). Relaxing them in r²SCAN moved atoms by up to 0.18 Å. That took 1 step for the vacancy and 2 steps for the saddle.", "Of 4 candidate hops, the potential has a finished band for each. With no correction for the cell's size, it has the limiting hop's top at 1.69 eV. The lowest hops that this calculation left to the potential are one of 4.05 Å, with its top at 2.12 eV; one of 4.24 Å, at 3.23 eV.", "By the potential alone, on structures that it relaxed and with its size corrections, joining hops into one network in the ac plane takes 0.43 eV more than its own easiest path. That path's saddle has no such correction, and can be 0.2 eV off, or more if it was lost in the larger cell by sliding towards a lower way. The network's highest saddle has no such correction, and can be 0.2 eV off, or more if it was lost in the larger cell by sliding towards a lower way.", "Joining hops into one network in all three directions takes 3.03 eV, by a calculation that rests partly on structures which only the potential relaxed.", "In the supercell the potential has 1.69 eV for the saddle that limits its own easiest path, and on the same structures, with no atom moved, a second potential, PET-OMat, has 1.57 eV."]}, "run_times": {"this_property": ["The learned potential PET-MAD, relaxations and nudged elastic bands for a vacancy's hops, then single points of the smaller cell in PET-OMat (67 atoms, at least 4 paths, minima and saddles relaxed again with 271 atoms): 18 min on 16 vCPUs (Intel Xeon).", "The learned potential PET-MAD, finite-difference Hessian to precondition DFT's steps, 3 runs (67 atoms): 54 to 69 s each on 4 vCPUs, summing to 3.0 min.", "r²SCAN single point, 3 runs (67 atoms, 1 k-point, charged cell): 22 to 24 s each on 4 vCPUs (AMD EPYC), summing to 68 s.", "r²SCAN single point, 6 runs (67 atoms, 1 k-point, charged cell): 21 to 26 s each on 4 vCPUs (AMD EPYC), summing to 2.4 min.", "Together these used 5.1 vCPU-hours."]}}